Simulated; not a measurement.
{"formula": "Zr3IBr7", "space_group": "P3m1", "property": "relaxed structure and formation energy", "method": {"name": "r²SCAN+rVV10", "program": "dft", "known_error": "On layered crystals in our tests, it missed measured formation enthalpies by 0.08 eV per atom and volumes by 1.9% on average. Its competing phases and elements may have used any of our builds. Put on one zero, their energies agreed within 0.13 meV per atom in nine of ten, but about one magnetic run in fifty ended in another state."}, "notes": ["A learned potential took the relaxation's first steps, and DFT finished it. No distortion of lower symmetry was looked for, except any that an order of spins or orbitals brings, so the crystal may be unstable against one.", "The values with spin–orbit coupling rest on a further run, with no atom moved and the spins started along c. All the others leave it out.", "The hull is built from a list of measured and predicted phases of these elements, in the same method. Most of those were relaxed by a learned potential and then loosely by DFT, which in a few left the potential's cell as it was.", "In our tests the cohesive energies of 22 transition metals missed by 0.4 eV per atom on average, and a compound carries its elements' errors in proportion.", "A label such as Br1 counts that element's sites, in the structure's order.", "Our list of phases has no other structure of this formula, so none was compared.", "Without a U, the gap in r²SCAN+rVV10 of a compound with moments on an open d shell can be several times too narrow.", "r²SCAN+rVV10 can choose the wrong magnetic order, or give one to a crystal that really has none."], "caution": "Some of these results are doubtful; see the notes after them.", "values": {"formation_energy_eV_per_atom": -1.521, "energy_above_hull_meV_per_atom": 0, "cohesive_energy_eV_per_atom": 4.23, "band_gap_eV": 0.89, "gap_is_direct": false, "least_direct_gap_eV": 0.95, "density_g_per_cm3": 4.81, "volume_Å3_per_atom": 30.1, "magnetic_order": "ferromagnetic", "kind_of_order_is_decided_in_this_method": false, "net_moment_μB_per_formula_unit": 2.0, "formation_energy_with_spin_orbit_eV_per_atom": -1.516, "band_gap_with_spin_orbit_eV": 0.88, "dimensions_of_bonding": 2, "is_polar": true, "nearest_neighbours_Å": {"Zr–Br": 2.67, "Zr–I": 2.9}, "neighbours": {"Zr": "5 Br (2 at 2.67, 2 at 2.74 and 1 at 2.88 Å), 1 I at 2.90 Å and 2 Zr at 3.20 Å [ZrBr₅I octahedron, angles 82 to 108°]", "I": "3 Zr at 2.90 Å", "Br1": "3 Zr at 2.88 Å", "Br2": "2 Zr at 2.74 Å (101° apart)", "Br3": "2 Zr at 2.67 Å (74° apart)"}, "lowest_mixture_of_other_formulas": [{"formula": "ZrBr3", "space_group": "Pmmn", "share_of_atoms": 0.606, "formation_energy_eV_per_atom": -1.587}, {"formula": "ZrBr2", "space_group": "R3m", "share_of_atoms": 0.273, "formation_energy_eV_per_atom": -1.515, "structure_is_from": "our own calculations"}, {"formula": "ZrI3", "space_group": "Pmmn", "share_of_atoms": 0.121, "formation_energy_eV_per_atom": -1.113, "structure_is_from": "the Materials Project"}], "energy_above_that_mixture_meV_per_atom": -11}, "structure": {"cell": {"a": 7.44, "c": 6.909}, "sites": [["Zr", "3d", 0.1436, 0.8564, 0], ["I", "1a", 0, 0, 0.3224], ["Br", "1b", "1/3", "2/3", 0.7785], ["Br", "3d", 0.5011, 0.4989, 0.2122], ["Br", "3d", 0.8296, 0.1704, 0.7523]], "relaxed_in": "r²SCAN+rVV10", "before_relaxation": {"source": "a calculated one from the Alexandria database", "space_group": "P3m1", "cell": {"a": 7.553, "c": 7.586}, "sites": [["Zr", "3d", 0.1436, 0.8564, 0], ["I", "1a", 0, 0, 0.2957], ["Br", "1b", "1/3", "2/3", 0.7998], ["Br", "3d", 0.5006, 0.4994, 0.1907], ["Br", "3d", 0.8334, 0.1666, 0.771]]}}, "notes_on_the_results": {"notes": ["Another state ties with parallel spins, which are shown by convention.", "The lowest orders that were compared lie within 1 meV per magnetic atom of each other, so in this method the crystal would order only below about 10 K, if at all, unless other pairs of spins couple more strongly.", "Through its 1 I and 5 Br, Zr shares edges with 4 Zr.", "The strongest bonds, judged by their lengths, form layers, and the shortest contact between those is I–Br at 3.69 Å.", "The formation energy is relative to ω-Zr (lower in r²SCAN+rVV10 than its usual form), solid I₂ and solid Br₂.", "The magnetic order is undecided, since the lowest states are too close to rank with confidence.", "The gap depends on the order: in r²SCAN+rVV10 and on the same k-points, another state, with opposed spins and no net moment, has a gap that is 0.16 eV wider.", "The band gap is indirect, from K to A. Both edges of the gap belong to the minority spin. The least direct gap within one spin lies at a point near k = (0, 0, 0.23). Here k is in the reciprocal axes of the conventional cell."]}, "run_times": {"relaxation_and_ground_state": ["The learned potential PET-MAD, first guess at the structure, which DFT may not use (11 atoms): 19 s on 4 vCPUs (AMD EPYC).", "r²SCAN+rVV10 single point, 4 runs (11 atoms): from 9 s (48 k-points, light settings) to 17 s (4×4×4 k-mesh, spin-polarised, light settings) on 4 vCPUs (AMD EPYC), summing to 54 s.", "r²SCAN+rVV10 single point, 6 runs (spin-polarised): from 7 s (22 atoms, 24 k-points, light settings) to 16 s (22 atoms, 32 k-points, light settings) on 16 vCPUs, summing to 61 s.", "r²SCAN+rVV10 relaxation, 4 runs (spin-polarised): from 12 s (11 atoms, 144 k-points, 2 steps) to 49 s (22 atoms, 72 k-points, 4 steps) on 16 vCPUs, summing to 93 s.", "r²SCAN+rVV10 single point (11 atoms, 48 k-points, spin-polarised, light settings): 37 s on 4 vCPUs (AMD EPYC).", "r²SCAN+rVV10 single point, 6 runs (spin-polarised, light settings): from 24 s (11 atoms, 4×4×4 k-mesh) to 40 s (22 atoms, 24 k-points) on 16 vCPUs (AMD EPYC), summing to 3.1 min.", "r²SCAN+rVV10 single point with band energies, 3 runs (11 atoms, spin-polarised): from 10 s (48 k-points, bands at 16 k-points) to 26 s (144 k-points, bands at 79 k-points) on 16 vCPUs (AMD EPYC), summing to 49 s.", "r²SCAN+rVV10+SOC single point with band energies (11 atoms, 48 k-points, bands at 16 k-points): 22 s on 16 vCPUs (Intel Xeon).", "Together these used 1.9 vCPU-hours."]}}